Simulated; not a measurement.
{"formula": "Fe2MnAl", "space_group": "P4/mmm", "property": "Bader charges", "method": {"name": "r²SCAN, with Bader's analysis of the density", "program": "our DFT code", "known_error": "In our tests on over 100 crystals, our DFT code's and VASP's mean charges of an element differed by 0.01 e in the median, and by about 0.3 e at most, in perchlorates, where our DFT code's match a calculation with all the electrons."}, "notes": ["A Bader charge is not an oxidation state: in a salt it's usually smaller, and in an alloy it also counts how the atoms share the space.", "Our own script averages the atoms' charges, and gives any maximum of the density on a bond between two like atoms of a non-metal or metalloid to those atoms.", "Electrons between the atoms, as in an electride, count as an atom's unless the density has a maximum there.", "The remaining notes are on the crystal's structure and ground state.", "r²SCAN puts the magnetic metals Cr, Fe and Co too low in energy beside many of their compounds, so one that has been made can seem unstable, most of all where that element is among its competing phases.", "r²SCAN can give a metal moments that are too large, or that the real one lacks, and can choose the wrong order."], "caution": "The crystal's structure or ground state is in some doubt; see the notes after the results.", "values": {"mean_charges_e": {"Fe": -0.39, "Mn": -0.3, "Al": 1.09}, "mean_basin_volumes_Å3": {"Fe": 13.8, "Mn": 13.9, "Al": 9.0}}, "structure": {"cell": {"a": 3.583, "c": 3.929}, "sites": [["Fe", "2e", 0, 0.5, 0.5], ["Mn", "1a", 0, 0, 0], ["Al", "1c", 0.5, 0.5, 0]], "relaxed_in": "r²SCAN", "starting_structure": "a calculated one from the Open Quantum Materials Database"}, "ground_state": {"method": "r²SCAN", "program": "our DFT code", "energy_above_hull_meV_per_atom": 37, "magnetic_order": "ferromagnetic"}, "notes_on_the_results": {"notes": ["The remaining notes are on the crystal's structure and ground state.", "Another structure of this formula, one from the Materials Project in space group F-43m, lies 23 meV per atom below the crystal."]}, "run_times": {"this_property": ["Our DFT code, r²SCAN single point with Bader charges (4 atoms, 4,056 k-points, spin-polarised): 66 s on 4 vCPUs (AMD EPYC)."]}}